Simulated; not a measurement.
{"formula": "Pd6SnBi", "space_group": "P4/mmm", "property": "plasma frequency and Fermi velocity", "method": {"name": "r²SCAN", "program": "The DFT code and BoltzTraP2 26.3.1", "known_error": "In our tests on 28 metals, its plasma frequencies missed the measured ones by 13% in the median and were mostly too high, most of all in the magnets Fe and FeSn, at 1.7 and 2.6 times the measured."}, "notes": ["BoltzTraP2 interpolated the bands from 160 irreducible k-points. The sums over the Fermi surface are at 300 K, without spin–orbit coupling. The plasma frequency is Drude's, unscreened. All electrons are taken to have one mean free path λ, which isn't calculated. Correlations that make electrons heavier are left out."], "values": {"plasma_frequency_eV": 3.51, "rms_fermi_velocity_1e5_m_per_s": 4.51, "resistivity_times_mean_free_path_1e-16_ohm_m2": 19.3, "lowest_plasma_frequency_eV": 3.35, "highest_plasma_frequency_eV": 3.58, "resistivity_times_mean_free_path_along_best_axis_1e-16_ohm_m2": 18.1, "resistivity_times_mean_free_path_along_worst_axis_1e-16_ohm_m2": 22.1}, "structure": {"cell": {"a": 4.058, "c": 8.083}, "sites": [["Pd", "1a", 0, 0, 0], ["Pd", "1b", 0, 0, 0.5], ["Pd", "4i", 0, 0.5, 0.241], ["Sn", "1c", 0.5, 0.5, 0], ["Bi", "1d", 0.5, 0.5, 0.5]], "relaxed_in": "r²SCAN", "starting_structure": "a calculated one, made by putting other elements into a structure from the Materials Project or the Crystallography Open Database and relaxing it with the learned potential PET-OMat"}, "ground_state": {"method": "r²SCAN", "program": "dft", "energy_above_hull_meV_per_atom": 10, "magnetic_order": "none"}, "notes_on_the_results": {"notes": ["The plasma frequency is 3.58 eV in the ab plane and 3.35 along c, with a root mean square of 3.51. On their own k-mesh, these sums have 0.39 states per eV and atom at the Fermi level.", "The resistivity times λ is 18.1 × 10⁻¹⁶ Ω m² in the ab plane and 22.1 along c, with a harmonic mean of 19.3."]}, "run_times": {"this_property": ["r²SCAN single point with band energies, 2 runs (8 atoms, 384 k-points): 17 s (bands at 65 k-points) and 26 s (bands at 160 k-points) on 4 vCPUs (AMD EPYC).", "r²SCAN single point with band energies (8 atoms, 384 k-points, bands at 320 k-points): 18 s on 16 vCPUs (AMD EPYC).", "BoltzTraP2, band interpolation and Boltzmann transport, 2 runs (8 atoms, 5 bands): 6 s (65 irreducible k-points) and 6 s (160 irreducible k-points) on 4 vCPUs (AMD EPYC).", "Together these used 8.5 vCPU-minutes."]}}